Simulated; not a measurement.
{"material": "amorphous In₇₁Ge₂₉ oxide", "nominal_atomic_percent": {"Ge": 10.96, "In": 26.84, "O": 62.19}, "how_its_cells_were_made": "The learned potential PET-MAD-S 1.6 cooled 6 melts of about 100 atoms (starting temperature 3400 to 3800 K) at 76 to 83 K/ps, with its pressure corrected to DFT's, to 45% of their starting temperature, and then to 300 K in a few ps. VASP, in r²SCAN+rVV10 without spin, then relaxed each glass's atoms and volume at 0 K. Springs kept the hot anions from pairing. So fast a quench leaves more disorder than a real glass has, and the composition may really crystallise or unmix.", "cell": "Number 6 of 6. One cell's values scatter about the glass's.", "atoms_in_the_cell": {"Ge": 11, "In": 28, "O": 64}, "structure": {"method": "A learned potential's quench, last relaxed in r²SCAN+rVV10 by our DFT code.", "cubic_cell_side_angstrom": 10.956, "positions_angstrom": {"Ge": [[5.07, 4.98, 10.01], [9.57, 10.03, 6.57], [9.7, 8.32, 10.32], [1.82, 8.76, 10.62], [8.27, 1.95, 4.44], [3.03, 3.93, 1.25], [8.68, 3.05, 10.8], [6.01, 9.81, 0.95], [10.62, 4.39, 8.52], [9.58, 7.44, 3.32], [6.7, 2.02, 7.46]], "In": [[1.84, 6.64, 3.55], [0.34, 6.88, 6.73], [6.56, 7.71, 9.32], [7.45, 9.75, 3.51], [2.46, 2.53, 9.18], [0.66, 10.13, 3.91], [0.75, 2.68, 3.2], [2.13, 6.03, 9.47], [3.2, 1.33, 5.96], [7.67, 4.41, 2.35], [7.45, 7.24, 5.48], [5.53, 1.94, 0.01], [4.42, 10.56, 9.09], [9.75, 4.85, 5.11], [1.94, 9.51, 7.16], [2.39, 4.29, 6.08], [10.93, 1.72, 6.95], [5.7, 4.34, 5.01], [5.18, 6.93, 1.94], [8.38, 10.94, 9.62], [5.86, 10.01, 6.34], [3.92, 9.25, 4.05], [2.67, 0.61, 1.36], [7.72, 5.03, 7.88], [10.57, 5.66, 1.01], [5.03, 1.49, 3.31], [4.43, 7.07, 6.98], [9.62, 0.02, 1.63]], "O": [[3.24, 2.91, 7.35], [5.26, 8.93, 8.11], [4.36, 2.69, 4.83], [9.7, 5.91, 7.82], [8.01, 9.41, 5.98], [7.7, 5.15, 5.54], [6.07, 5.44, 3.13], [3.51, 1.09, 10.29], [9.13, 7.11, 0.44], [8.95, 3.93, 9.31], [4.05, 5.48, 5.65], [8.45, 0.65, 3.34], [3.58, 7.43, 3.08], [2.55, 7.26, 0.11], [1.73, 9.79, 1.05], [1.44, 2.53, 5.17], [0.4, 8.04, 9.72], [0.24, 5.24, 10.07], [4.18, 6.02, 8.87], [10.04, 3.6, 6.83], [5.43, 8.16, 5.35], [5.54, 9.01, 2.54], [9.68, 2.98, 4.09], [1.82, 2.5, 1.4], [9.15, 1.39, 0.05], [1.93, 4.77, 2.41], [0.92, 5.51, 5.08], [6.92, 2.87, 3.73], [0.2, 7.17, 2.39], [10.82, 8.89, 7.04], [0.4, 2.71, 8.85], [1.71, 0.61, 7.36], [2.34, 7.48, 7.33], [4.37, 2.83, 1.71], [7.7, 10.0, 1.37], [9.74, 7.12, 5.13], [6.29, 3.66, 7.1], [2.6, 9.57, 9.25], [5.92, 10.89, 4.43], [6.2, 10.72, 10.26], [5.08, 0.37, 1.46], [9.52, 3.85, 1.18], [0.37, 0.71, 2.59], [3.09, 0.23, 3.44], [10.43, 0.15, 5.44], [2.67, 4.16, 10.48], [9.31, 5.59, 3.03], [5.03, 3.32, 9.55], [7.1, 3.22, 0.64], [7.83, 1.53, 6.1], [7.38, 1.78, 9.03], [3.67, 10.21, 6.05], [9.82, 9.26, 3.18], [7.79, 7.71, 3.45], [5.38, 0.81, 7.43], [9.51, 0.23, 7.88], [9.99, 9.98, 10.81], [8.38, 8.75, 9.18], [6.71, 5.65, 9.84], [5.62, 8.22, 0.16], [4.53, 5.29, 0.74], [1.26, 5.09, 7.75], [1.77, 8.65, 4.71], [6.65, 6.79, 7.39]]}}, "density": {"method": "The volume that VASP's r²SCAN+rVV10 gave after the learned potential's quench.", "known_error": "It was 4% from the measured density (root mean square) in 45 oxide glasses and dense films.", "g_per_cm3": 6.36}, "thermal_conductivity": {"method": "Calculated by the harmonic theory of Allen and Feldman, in r²SCAN+rVV10 without spin, by our plane-wave PAW DFT code. That relaxed the cell's atoms again at its volume, to 0.003 eV/Å, and found its force constants by perturbation theory, at 500 eV and Γ. They were interpolated to 4×4×4 wavevectors, with the long-ranged forces of the Born charges. A mode's diffusivity sums its couplings to the others by the heat flux, and we gave that sum's delta function a Gaussian's standard deviation of 1 meV, which is four spacings of the lower half of the modes. The modes have Bose–Einstein statistics, and the structure is frozen at every temperature. Anharmonicity, the long free paths of sound waves, any electrons' heat and a film's interfaces are left out.", "known_error": "It usually reads low, and it failed its check on films. For about 55 bulk oxide glasses at room temperature, it gave a median 0.8 of the measured value, and 0.65 to 1.1 for eight in ten. About a quarter of those were measured as diffusivities, which we multiplied by our own heat capacities. For 19 oxide and nitride films the median was 0.8 too, but that range was 0.5 to 1.6, and it predicted the changes between one laboratory's films no better than assuming none. In–Zn and In–Ga–Zn oxides read 0.45 to 0.75, and no oxide of Hf or Zr could be checked. Other temperatures are nearly unchecked, and the cold values can be much lower still, as Si₃N₄'s was at 100 K.", "cautions": ["Some of these results are doubtful; see the notes after them."], "at_300_k_w_per_m_k": 0.758, "along_x_y_and_z_at_300_k_w_per_m_k": [0.697, 0.86, 0.717], "by_temperature_w_per_m_k": {"100 K": 0.436, "150 K": 0.567, "200 K": 0.656, "250 K": 0.716, "300 K": 0.758, "400 K": 0.809, "500 K": 0.837, "600 K": 0.853}, "notes_on_the_results": {"cautions": ["In this cell, some interpolated modes away from Γ are imaginary, and are left out."]}}, "dielectric_response": {"method": "Perturbation theory in r²SCAN+rVV10 by our DFT code, on a shifted 2×2×2 mesh, with the ions' part from the harmonic modes at Γ. One soft mode can dominate that part in a cell.", "known_error": "These weren't themselves checked against measurements. In 356 oxide cells both constants were a median 2% above those of a method in VASP, whose static constant erred by about 25% against measured oxides. That one was 1.6 to 1.8 times too high for five of nine films with much La or Zr, and only 0.4 to 0.6 of the four highest measured constants, those of Nb₂O₅, SrTa₂O₆, LaLuO₃ and a bismuth borate.", "electronic_dielectric_constant": 4.18, "static_dielectric_constant": 16.2, "mean_born_charges_e": {"Ge": 3.54, "In": 3.32, "O": -2.06}}, "run_times": ["r²SCAN+rVV10 relaxation, perturbation theory with a field and Allen–Feldman sums in our DFT code (103 atoms): 752 s on 16 vCPUs (AMD EPYC)."]}